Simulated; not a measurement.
{"material": "amorphous Ta₀.₉Hf₀.₁O₂.₄₅ on monolayer MoS₂", "family": "amorphous insulators on monolayer channels", "design": {"channel": "MoS2", "host": "Ta", "guest": "Hf", "share": 0.1, "nitrogen": 0}, "what": "one periodic stack of amorphous Ta₀.₉Hf₀.₁O₂.₄₅ and monolayer MoS₂, with two interfaces", "formula": "Hf3Mo12Ta28H8O80S24", "method": "A stack is periodic, with one perfect trigonal prismatic sheet of 12 formula units between the two faces of a film of the insulator. The film was melted and quenched alone by the learned potential PET-MAD, with every mass set to 25 u, and four hydrogens on each face, which extra anions balance (two H₂O in an oxide). Restraints kept it within 21 Å, the anions apart, and each hydrogen on an anion near its face. That potential, with D3's dispersion, laid the sheet on the film and set the stack's height. Then r²SCAN+rVV10 relaxed its atoms for up to about eight steps at Γ, and r²SCAN at one other k-point lined up the sheet and the film's middle by the potentials at their atoms. The insulator's edges are medians over 6 cells of the glass alone, which PET-MAD quenched and r²SCAN relaxed. They are from PBE0 with 1/ε∞ of exact exchange, in one snapshot of PET-MAD's zero-point and 300 K vibrations. The sheet is cut from the 2H crystal, as r²SCAN+rVV10 relaxes that. Its edges are the free sheet's in HSE06, each moved as spin–orbit coupling moves r²SCAN's. The code is our DFT code, but for the crystal, the spin–orbit shifts and the glass's ε∞, which are VASP's.", "check_against_measurements": {"summary": "This method failed its check, against 20 barriers for holes by photoemission on MoS₂ and WS₂ of one or more layers. A change of insulator was 1.31 eV off (root mean square), where 0.5 was allowed and predicting no change gives 1.28. The values were 1.0 eV off, and the worst, one each of TiO₂ and ZnO, 2.5 eV. Three changes of channel on silica were 0.95 eV off, against 0.57. Six conduction edges by internal photoemission were from 0.4 eV too low to 1.4 eV too high. These figures are from before hydrogen was tethered to the anions in the melt. The channel's gap, which the barrier for electrons subtracts, is unchecked, as are the density, the permittivity and the bonds.", "properties": {}}, "caveats": ["The barriers rest on the dipoles of the film's faces, which the potential and the assumed amount of hydrogen set, and the standard errors leave that out. The potential feels no long-range field, and nothing keeps a film unpolarised. So a stack's barriers are for the film's middle, between faces whose own can differ by 2 eV. An insulator that is grown on a sheet may meet it quite differently, and its screening of the sheet's gap isn't included.", "A stack has a gap if r²SCAN gives it over 0.3 eV at its one k-point. The others are averaged in, and the mean is unsound if they are the majority.", "By our own rule, a cell is partly crystallised if its cations' strongest Bragg peak is over half a perfect crystal's. Glassy ones have 0.15 to 0.4 of it, and some lie between.", "The hybrid's gaps of these glasses can miss those of real films by about 2 eV either way. Silica's is 9.9 eV against a measured 8.9 (Afanas'ev and Stesmans, 2000).", "The quick quench leaves defects in some films, such as molecules of water, or silicon with under four anions."], "this_stack": {"electron_barrier_ev": 0.71, "hole_barrier_ev": 2.828, "r2scan_gap_at_one_k_point_ev": 2.001}, "mean_of_all_stacks": {"electron_barrier_ev": 1.193, "hole_barrier_ev": 2.344, "percent_with_a_gap": 100.0}, "partly_crystallised": false, "strongest_bragg_peak_of_the_cations": 0.33, "closest_pair_across_without_hydrogen": {"atoms": "S–O", "angstrom": 2.8}, "hydrogens_on_no_anion": 0, "oxygens_with_two_or_more_hydrogens": 3, "quench_ps": 13.8, "structure_from_learned_potential": {"lattice_angstrom": [[11.0, 0.0, 0.0], [-5.5, 9.526, 0.0], [0.0, 0.0, 23.71]], "sites_fractional": [["Mo", 0.1911, 0.6801, 0.0576], ["S", 0.8565, 0.3466, 0.9924], ["S", 0.8564, 0.3469, 0.1234], ["Mo", 0.3569, 0.0123, 0.0577], ["S", 0.0235, 0.68, 0.9922], ["S", 0.0238, 0.6798, 0.1229], ["Mo", 0.19, 0.179, 0.0588], ["S", 0.8573, 0.8472, 0.9923], ["S", 0.8568, 0.8466, 0.1234], ["Mo", 0.357, 0.5136, 0.0581], ["S", 0.0244, 0.1796, 0.9932], ["S", 0.0227, 0.1805, 0.1236], ["Mo", 0.5243, 0.8484, 0.0582], ["S", 0.1907, 0.5129, 0.9921], ["S", 0.1902, 0.5139, 0.1235], ["Mo", 0.5233, 0.3457, 0.0573], ["S", 0.1898, 0.0133, 0.9926], ["S", 0.1898, 0.0117, 0.1237], ["Mo", 0.6902, 0.6805, 0.0575], ["S", 0.3553, 0.345, 0.9932], ["S", 0.3586, 0.347, 0.1234], ["Mo", 0.8562, 0.0131, 0.0581], ["S", 0.5234, 0.6825, 0.9934], ["S", 0.5247, 0.6814, 0.1233], ["Mo", 0.6903, 0.1797, 0.0577], ["S", 0.3577, 0.8467, 0.9919], ["S", 0.3574, 0.8466, 0.1234], ["Mo", 0.8563, 0.5129, 0.0576], ["S", 0.5236, 0.1791, 0.9919], ["S", 0.5237, 0.1798, 0.1231], ["Mo", 0.0232, 0.8464, 0.0578], ["S", 0.6896, 0.5133, 0.9918], ["S", 0.6891, 0.5128, 0.1227], ["Mo", 0.0235, 0.347, 0.058], ["S", 0.6906, 0.0138, 0.9922], ["S", 0.6906, 0.0146, 0.1237], ["Ta", 0.904, 0.7808, 0.4262], ["Ta", 0.1894, 0.7392, 0.4405], ["O", 0.3956, 0.7676, 0.43], ["Ta", 0.0041, 0.1681, 0.6776], ["O", 0.7693, 0.8192, 0.2641], ["Ta", 0.2984, 0.2373, 0.5745], ["O", 0.7093, 0.2579, 0.8491], ["O", 0.0478, 0.1238, 0.3529], ["O", 0.8139, 0.8334, 0.367], ["Ta", 0.3154, 0.4524, 0.747], ["Ta", 0.3468, 0.5654, 0.4463], ["O", 0.9253, 0.0021, 0.722], ["O", 0.3857, 0.5696, 0.3632], ["O", 0.056, 0.6068, 0.6757], ["O", 0.7693, 0.5201, 0.6935], ["Ta", 0.1254, 0.6577, 0.7601], ["Ta", 0.2063, 0.1528, 0.7983], ["Ta", 0.5949, 0.621, 0.8417], ["O", 0.6944, 0.0112, 0.2744], ["O", 0.2097, 0.307, 0.8615], ["O", 0.129, 0.1791, 0.6243], ["O", 0.8344, 0.1997, 0.5315], ["Ta", 0.4761, 0.4617, 0.3658], ["Ta", 0.8434, 0.9902, 0.3112], ["O", 0.5678, 0.777, 0.6716], ["Ta", 0.8239, 0.6158, 0.7615], ["Ta", 0.8364, 0.9336, 0.7942], ["O", 0.0544, 0.9516, 0.4307], ["O", 0.7034, 0.5317, 0.8252], ["O", 0.9565, 0.7031, 0.5869], ["Ta", 0.758, 0.1146, 0.4574], ["O", 0.3776, 0.1881, 0.6342], ["O", 0.7257, 0.2925, 0.3124], ["O", 0.7385, 0.0301, 0.7882], ["O", 0.2074, 0.052, 0.7369], ["O", 0.2222, 0.3594, 0.4411], ["Ta", 0.6402, 0.1352, 0.7949], ["O", 0.2687, 0.0545, 0.8489], ["O", 0.8212, 0.0729, 0.6398], ["O", 0.1894, 0.7841, 0.3645], ["Ta", 0.8568, 0.3797, 0.5384], ["O", 0.297, 0.1543, 0.418], ["Ta", 0.4664, 0.8789, 0.4995], ["O", 0.5703, 0.0834, 0.5039], ["Ta", 0.627, 0.9491, 0.6418], ["Ta", 0.1508, 0.6986, 0.6012], ["O", 0.1969, 0.7421, 0.8338], ["O", 0.2069, 0.7868, 0.2399], ["O", 0.8484, 0.593, 0.2416], ["O", 0.2574, 0.7748, 0.5255], ["O", 0.0095, 0.7574, 0.7678], ["Hf", 0.3453, 0.0297, 0.684], ["O", 0.7733, 0.0766, 0.3697], ["O", 0.0153, 0.8294, 0.3052], ["Ta", 0.7874, 0.643, 0.5528], ["Ta", 0.8224, 0.698, 0.2977], ["O", 0.8425, 0.607, 0.3738], ["O", 0.1355, 0.259, 0.7437], ["O", 0.4937, 0.9671, 0.8437], ["O", 0.4583, 0.0998, 0.7645], ["O", 0.0112, 0.0411, 0.8283], ["Hf", 0.7535, 0.3962, 0.3855], ["Ta", 0.8677, 0.4062, 0.6882], ["O", 0.2023, 0.538, 0.7613], ["Ta", 0.1216, 0.1615, 0.441], ["O", 0.0049, 0.696, 0.4609], ["O", 0.9597, 0.2735, 0.8755], ["O", 0.3427, 0.9517, 0.4534], ["O", 0.5261, 0.0278, 0.6679], ["O", 0.4339, 0.0085, 0.3096], ["O", 0.2296, 0.0658, 0.2636], ["O", 0.393, 0.6031, 0.2461], ["O", 0.7198, 0.8137, 0.859], ["O", 0.6073, 0.14, 0.4042], ["O", 0.7588, 0.7471, 0.7597], ["O", 0.7444, 0.4707, 0.5204], ["O", 0.4195, 0.657, 0.5173], ["O", 0.4693, 0.606, 0.7852], ["O", 0.5017, 0.5253, 0.4426], ["O", 0.3733, 0.3273, 0.7814], ["O", 0.7916, 0.3564, 0.6136], ["O", 0.2822, 0.8446, 0.738], ["O", 0.3645, 0.4239, 0.57], ["Hf", 0.4506, 0.6236, 0.6053], ["O", 0.4761, 0.5225, 0.8961], ["O", 0.9726, 0.0874, 0.2543], ["O", 0.1571, 0.1407, 0.5168], ["O", 0.331, 0.3071, 0.3284], ["O", 0.6241, 0.5485, 0.3153], ["Ta", 0.447, 0.1533, 0.4515], ["O", 0.5454, 0.8698, 0.5731], ["O", 0.4286, 0.2239, 0.5197], ["Ta", 0.6259, 0.0978, 0.3241], ["O", 0.6481, 0.6398, 0.5954], ["O", 0.2889, 0.6584, 0.6202], ["O", 0.994, 0.3358, 0.6766], ["O", 0.7995, 0.7604, 0.4913], ["Ta", 0.3263, 0.935, 0.8153], ["O", 0.2062, 0.3352, 0.2351], ["O", 0.0361, 0.5141, 0.5538], ["O", 0.6499, 0.9213, 0.4673], ["O", 0.9296, 0.4998, 0.7689], ["O", 0.3741, 0.4885, 0.6751], ["O", 0.2268, 0.8815, 0.6279], ["O", 0.738, 0.2503, 0.7291], ["O", 0.8307, 0.3413, 0.4495], ["O", 0.9355, 0.1236, 0.453], ["Ta", 0.2205, 0.8938, 0.2957], ["Ta", 0.167, 0.1874, 0.2845], ["O", 0.5609, 0.3434, 0.4041], ["O", 0.1597, 0.5575, 0.4399], ["H", 0.933, 0.6159, 0.2209], ["H", 0.492, 0.6528, 0.2377], ["H", 0.3852, 0.622, 0.2854], ["H", 0.2836, 0.4347, 0.2364], ["H", 0.1228, 0.3079, 0.8721], ["H", 0.9048, 0.1955, 0.9002], ["H", 0.8947, 0.305, 0.8642], ["H", 0.2953, 0.3827, 0.8793]]}, "structure_after_r2scan": {"lattice_angstrom": [[11.0, 0.0, 0.0], [-5.5, 9.526, 0.0], [0.0, 0.0, 23.71]], "sites_fractional": [["Mo", 0.193, 0.7074, 0.0578], ["S", 0.8592, 0.3744, 0.9919], ["S", 0.8589, 0.3745, 0.1238], ["Mo", 0.3589, 0.0408, 0.0581], ["S", 0.0261, 0.7081, 0.992], ["S", 0.0258, 0.7067, 0.1234], ["Mo", 0.1919, 0.2066, 0.0594], ["S", 0.8599, 0.8747, 0.9922], ["S", 0.8586, 0.8736, 0.1241], ["Mo", 0.3588, 0.5406, 0.0581], ["S", 0.0264, 0.2066, 0.9931], ["S", 0.024, 0.2073, 0.1242], ["Mo", 0.5259, 0.8753, 0.058], ["S", 0.1927, 0.5404, 0.9918], ["S", 0.1923, 0.5409, 0.124], ["Mo", 0.5256, 0.3739, 0.0574], ["S", 0.1918, 0.0411, 0.9927], ["S", 0.1921, 0.0396, 0.1246], ["Mo", 0.6926, 0.7078, 0.0576], ["S", 0.3559, 0.3711, 0.9933], ["S", 0.361, 0.3747, 0.1239], ["Mo", 0.8585, 0.0403, 0.0583], ["S", 0.5253, 0.7087, 0.9926], ["S", 0.5265, 0.7083, 0.1236], ["Mo", 0.6924, 0.2077, 0.0577], ["S", 0.3589, 0.8746, 0.9918], ["S", 0.3595, 0.8744, 0.1237], ["Mo", 0.8587, 0.5408, 0.0576], ["S", 0.5253, 0.2068, 0.9916], ["S", 0.526, 0.2079, 0.1237], ["Mo", 0.0255, 0.8741, 0.0583], ["S", 0.6926, 0.5411, 0.9915], ["S", 0.6915, 0.5406, 0.1232], ["Mo", 0.0258, 0.3745, 0.0581], ["S", 0.6929, 0.0413, 0.9918], ["S", 0.6922, 0.0416, 0.1239], ["Ta", 0.9034, 0.77, 0.4251], ["Ta", 0.187, 0.7296, 0.4424], ["O", 0.3934, 0.7567, 0.4306], ["Ta", 0.0037, 0.1581, 0.678], ["O", 0.7668, 0.8039, 0.264], ["Ta", 0.2954, 0.2271, 0.5742], ["O", 0.7079, 0.2518, 0.8482], ["O", 0.0474, 0.1138, 0.3527], ["O", 0.8119, 0.8215, 0.3666], ["Ta", 0.3165, 0.4444, 0.748], ["Ta", 0.3456, 0.5559, 0.4462], ["O", 0.9281, 0.9927, 0.722], ["O", 0.3911, 0.5636, 0.3646], ["O", 0.0541, 0.5961, 0.6754], ["O", 0.7691, 0.5139, 0.6929], ["Ta", 0.1251, 0.6493, 0.761], ["Ta", 0.2095, 0.1473, 0.7989], ["Ta", 0.6008, 0.6203, 0.8413], ["O", 0.6945, 0.9995, 0.2738], ["O", 0.2182, 0.3265, 0.8531], ["O", 0.1264, 0.1692, 0.6234], ["O", 0.8331, 0.1889, 0.5317], ["Ta", 0.4735, 0.4469, 0.3676], ["Ta", 0.8407, 0.9757, 0.3098], ["O", 0.5665, 0.7657, 0.6716], ["Ta", 0.8241, 0.6106, 0.761], ["Ta", 0.8389, 0.9316, 0.7952], ["O", 0.0538, 0.9409, 0.4304], ["O", 0.7072, 0.5284, 0.8257], ["O", 0.9562, 0.6943, 0.5863], ["Ta", 0.7575, 0.1047, 0.4574], ["O", 0.3739, 0.1764, 0.6341], ["O", 0.7241, 0.2799, 0.3119], ["O", 0.7398, 0.0259, 0.7854], ["O", 0.2068, 0.0382, 0.7398], ["O", 0.2173, 0.3484, 0.4384], ["Ta", 0.6383, 0.1277, 0.7949], ["O", 0.2688, 0.0497, 0.8507], ["O", 0.8196, 0.0615, 0.6404], ["O", 0.1866, 0.7747, 0.3664], ["Ta", 0.8555, 0.3689, 0.539], ["O", 0.2982, 0.1452, 0.4194], ["Ta", 0.4653, 0.8694, 0.4997], ["O", 0.5705, 0.0758, 0.5041], ["Ta", 0.6256, 0.9391, 0.643], ["Ta", 0.1482, 0.6878, 0.602], ["O", 0.195, 0.7347, 0.8338], ["O", 0.2035, 0.7737, 0.2419], ["O", 0.8487, 0.5784, 0.2421], ["O", 0.2542, 0.7656, 0.5262], ["O", 0.0107, 0.7508, 0.7662], ["Hf", 0.3449, 0.0207, 0.6844], ["O", 0.7701, 0.0621, 0.3695], ["O", 0.0123, 0.8173, 0.307], ["Ta", 0.7871, 0.6339, 0.5519], ["Ta", 0.8207, 0.683, 0.297], ["O", 0.8433, 0.5944, 0.3736], ["O", 0.1374, 0.2493, 0.7426], ["O", 0.491, 0.9585, 0.8423], ["O", 0.456, 0.0933, 0.7647], ["O", 0.0142, 0.0436, 0.8287], ["Hf", 0.7539, 0.3834, 0.3847], ["Ta", 0.8655, 0.398, 0.6886], ["O", 0.2022, 0.5297, 0.7606], ["Ta", 0.1194, 0.151, 0.4392], ["O", 0.0016, 0.6841, 0.4621], ["O", 0.9682, 0.2865, 0.8696], ["O", 0.3445, 0.9419, 0.4541], ["O", 0.5246, 0.0163, 0.671], ["O", 0.4318, 0.9947, 0.312], ["O", 0.2314, 0.0553, 0.2647], ["O", 0.3754, 0.5916, 0.2482], ["O", 0.725, 0.814, 0.8591], ["O", 0.6098, 0.1318, 0.4042], ["O", 0.7602, 0.7434, 0.7605], ["O", 0.7435, 0.4601, 0.5208], ["O", 0.4199, 0.6504, 0.5174], ["O", 0.4725, 0.5987, 0.7842], ["O", 0.4922, 0.5041, 0.4455], ["O", 0.3773, 0.3171, 0.779], ["O", 0.7884, 0.3447, 0.6139], ["O", 0.2811, 0.8346, 0.7382], ["O", 0.3601, 0.4137, 0.5698], ["Hf", 0.4491, 0.6129, 0.6061], ["O", 0.4807, 0.5248, 0.8951], ["O", 0.9728, 0.0712, 0.2538], ["O", 0.1572, 0.1332, 0.5157], ["O", 0.328, 0.2955, 0.3303], ["O", 0.6228, 0.5358, 0.3178], ["Ta", 0.4493, 0.1451, 0.4523], ["O", 0.5429, 0.8649, 0.5739], ["O", 0.4282, 0.2136, 0.5204], ["Ta", 0.6251, 0.0851, 0.3239], ["O", 0.6456, 0.6294, 0.5936], ["O", 0.2882, 0.6488, 0.6198], ["O", 0.9888, 0.3234, 0.6788], ["O", 0.7973, 0.7488, 0.4896], ["Ta", 0.3236, 0.9287, 0.8153], ["O", 0.2056, 0.3268, 0.2374], ["O", 0.0354, 0.5018, 0.5547], ["O", 0.6478, 0.9114, 0.4677], ["O", 0.9285, 0.4926, 0.7686], ["O", 0.3741, 0.4792, 0.6756], ["O", 0.2263, 0.8711, 0.6289], ["O", 0.7331, 0.2441, 0.729], ["O", 0.831, 0.3311, 0.4495], ["O", 0.9333, 0.1112, 0.4533], ["Ta", 0.2192, 0.8828, 0.2968], ["Ta", 0.1654, 0.1758, 0.2838], ["O", 0.5633, 0.3334, 0.4048], ["O", 0.1585, 0.5477, 0.442], ["H", 0.9322, 0.5962, 0.2215], ["H", 0.4647, 0.6461, 0.2296], ["H", 0.3892, 0.6111, 0.2884], ["H", 0.2765, 0.4303, 0.238], ["H", 0.1298, 0.3247, 0.8641], ["H", 0.9246, 0.2214, 0.9004], ["H", 0.9003, 0.3165, 0.8606], ["H", 0.3006, 0.3913, 0.8762]]}, "definitions": "The barrier for holes is the channel's valence edge less the insulator's, and that for electrons is the insulator's conduction edge less the channel's. By our own rule, the glass's valence edge passes over one filled level for every 20 anions, which in oxides usually puts it 0.2 to 0.7 eV under the highest, and with nitrogen can put it further. Its conduction edge passes over up to as many empty levels that are spread over fewer than ten atoms.", "run_times": ["r²SCAN and HSE06 on the channel in our DFT code, 2 runs (3 to 12 atoms): 8 to 30 s each on 16 vCPUs (AMD EPYC, Intel Xeon).", "melt, quench and vibrations of the glass with PET-MAD, 6 runs (100 atoms): 1,590 to 1,985 s each on 4 vCPUs (AMD EPYC).", "r²SCAN relaxation of the glass in our DFT code, 6 runs (100 atoms): 165 to 435 s each on 16 vCPUs (AMD EPYC, Intel Xeon).", "levels of the glass in our DFT code, once with HSE06 and twice with dielectric-dependent PBE0, 6 runs (100 atoms): 236 to 501 s each on 16 vCPUs (AMD EPYC).", "melt and quench of the film with PET-MAD, 16 runs (119 atoms): 1,357 to 2,271 s each on 4 vCPUs (AMD EPYC, Intel Xeon).", "relaxation of the sheet on the film with PET-MAD and D3, 16 runs (155 atoms): 177 to 1,495 s each on 4 vCPUs (AMD EPYC, Intel Xeon).", "r²SCAN+rVV10 relaxation of the stack in our DFT code, 16 runs (155 atoms): 76 to 214 s each on 16 vCPUs (AMD EPYC, Intel Xeon)."]}